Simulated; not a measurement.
{"material": "rock-salt MgO with 1 Be for Mg in 16 formula units, as a (001) film at −1% biaxial strain", "wanted": "its permittivity, soft modes and gap, as a capacitor's dielectric", "series": ["rock-salt MgO with 1 Be for Mg in 16 formula units, as a (001) film under biaxial strain: the strain changes", "rock-salt MgO with 1 Be for Mg in 16 formula units, as a (hkl) film at −1% biaxial strain: the film's plane changes", "rock-salt MgO with n times 1 Be for Mg, with its cations in a quasi-random order, as a (001) film at −1% biaxial strain: the share changes"], "method": "Plane-wave PAW DFT in VASP 6.6.1 (a patched build, r10), at 0 K and without spin, in a neutral periodic cell, Mg₁₅BeO₁₆. It has a cutoff of 600 eV, mostly the GW potentials, a correction for Pulay stress, and 16 k-points, moved a quarter of a step off Γ. The learned potential PET-MAD searched for distortions from 33 shaken starts, and PBEsol relaxed its lowest minimum. Each functional relaxed the atoms and the lattice itself, and went on downhill wherever a vibration at Γ was unstable, alone or with a strain, whose stiffness was taken from the learned potential. So only distortions with this cell's period were tried. The film is a bulk cell with no surfaces, which can stretch and shear out of its plane. Its strain is counted from the stress-free cell's lattice in the same functional, with the shear that its dopants' order gives it, and is positive in tension. Force constants are by central differences: along all 93 directions in PBEsol, and along the soft and polar ones (10 in r²SCAN+rVV10 and 13 in the LDA) in the others, with PBEsol's between the rest. Optical permittivities and Born charges are by perturbation theory, which VASP doesn't have for meta-GGAs. So each permittivity that is labelled r²SCAN+rVV10 has that functional's structure and forces, but PBEsol's optical part and Born charges on that structure. For fields of 1 MV/cm, the atoms are relaxed at fixed strain under the field's forces on their zero-field Born charges, with the symmetry that the field leaves. Gaps are on a finer mesh through Γ. A hybrid's is for the r²SCAN+rVV10 structure, as PBEsol's gap there plus the hybrid's change from it on a coarse mesh. The dielectric-dependent hybrid is PBE0 with its share of exact exchange set to 1 over PBEsol's mean optical permittivity there.", "definitions": "Permittivities are relative and at fixed strain, for one domain with classical ions at 0 K, and have no part from moving walls, hopping defects or carriers. a, b and c are the conventional axes of the ideal rock-salt structure, as this cell deforms them. Where it shears them, values along a, b and c are along the three perpendicular directions that lie nearest to them. A mean is a third of the trace. A numerical range is for every force constant being 0.1 eV/Å² stiffer or softer, and a permittivity is given as over a value where a direction that carries a dipole is too flat to resolve. The permittivity between two fields is the change in electric displacement over the change in field, each applied to the relaxed cell. An axis's soft mode is the lowest transverse vibration that gives at least a tenth of the ions' permittivity along it, or else the one that gives most. Where several give about a tenth, a slight change in the forces can change which that is. Even with no strain, a film's plane can split equal vibrations, and so their share. A negative frequency is an imaginary one. A polar distortion is one that allows a polarisation which the ions on their ideal sites wouldn't, and may be only a dopant's off-centring. Shifts are from the nearest ideal sites, less the anions' mean shift. Their polarisation has no part from the electrons, and includes that of the atoms that move around a dopant or vacancy, which isn't ferroelectricity. Space groups hold within 0.012 Å, and coordinations are Hoppe's effective ones. A cell's framework is the bonds of the cations on Mg's sites, up to 1.3 times each one's mean length. The cell counts as its phase while it keeps most of the ideal framework's bonds, gains few others, and keeps roughly its shape, so it may be tilted, distorted, or rebuilt around a dopant.", "known_errors": ["Against measurements, where the first method is judged by marks that were set beforehand. In these checks alone, a cell with any polar distortion counts as having a 1/ε of 0, since none of the measured crystals is ferroelectric.", "1/ε of rock-salt oxides at room temperature, in r²SCAN+rVV10, PBEsol and the LDA: 4 values are off by a mean 20%, 32% and 29%, or with signs −18%, −32% and −27% (mark 20%). That passes.", "1/ε between undoped oxides or their axes, in r²SCAN+rVV10, PBEsol and the LDA: 20 changes are off by 23%, 24% and 26% of their mean size (mark 50%); the sign is right in 20, 20 and 20 of 20 (mark 80%). That passes. Scored again afterwards, with each polar cell's own permittivity: 20 changes are off by 24%, 26% and 26% of their mean size; the sign is right in 20, 19 and 20 of 20.", "1/ε with doping or alloying, in rutile, perovskites and MgO, where Al in rutile has only a sign, in r²SCAN+rVV10, PBEsol and the LDA: 7 changes are off by 132%, 122% and 136% of their mean size (mark 50%); the sign is right in 8, 5 and 7 of 10 (mark 80%). That misses. Scored again afterwards, with each polar cell's own permittivity: 7 changes are off by 62%, 72% and 63% of their mean size; the sign is right in 8, 6 and 7 of 10.", "Anatase's soft mode under strain, with no measurement on strained rutile, in r²SCAN+rVV10, PBEsol and the LDA: 3 changes are off by 113%, 121% and 62% of their mean size (mark 50%); the sign is right in 3, 3 and 3 of 3 (mark 100%). That misses.", "The permittivity in a field has no check against measurements for such oxides.", "Undoped oxides' soft modes at room temperature, in r²SCAN+rVV10, PBEsol and the LDA: 11 values are off by a mean 17%, 27% and 15%, or with signs −14%, −27% and −9% (mark 15%). That misses.", "Lattice constants from rutile to RuO₂, IrO₂ and SnO₂, in r²SCAN+rVV10, PBEsol and the LDA: 6 changes are off by 10%, 17% and 16% of their mean size (mark 20%); the sign is right in 6, 6 and 6 of 6 (mark 100%). That passes.", "Undoped oxides' lattice constants at room temperature, in r²SCAN+rVV10, PBEsol and the LDA: 12 values are off by a mean 0.2%, 0.3% and 1.2%, or with signs −0.2%, −0.3% and −1.2% (mark 0.5%). That passes.", "Undoped oxides' optical permittivity, which for the first method is PBEsol's on its structure, in r²SCAN+rVV10, PBEsol and the LDA: 7 values are off by a mean 15%, 16% and 15%, or with signs 15%, 16% and 15% (mark 10%). That misses.", "Undoped oxides' gaps, mostly optical ones, in HSE06, the dielectric-dependent hybrid, r²SCAN+rVV10, PBEsol and the LDA: 18 values are off by a mean 8%, 6%, 29%, 42% and 40%, or with signs −2.6%, 3.0%, −29%, −42% and −40% (mark 10%); 11 changes are off by 38%, 20%, 38%, 48% and 43% of their mean size (mark 50%); the sign is right in 10, 11, 10, 9 and 10 of 11 (mark 80%). That passes.", "Measured films of about Mg₁₃Be₃O₁₆ have a permittivity of 18 (Lee and others), nearly twice MgO's, which this method misses: r²SCAN+rVV10 gives about 9.6, against MgO's 9.5.", "A finer k-mesh moved a soft mode's force constant by up to 0.1 eV/Å² in rutile, anatase and SrTiO₃, which is about 3% of a permittivity of 100, and 30% of one of 1,000. Equivalent axes can differ by as much. Four cases were repeated whole on finer meshes, which moved their gaps by under 1%.", "In the first 63 repeats in Quantum ESPRESSO, with other potentials, PBEsol's 1/ε differed by a median 3%. Soft crystals differed more: KTaO₃'s permittivity was about 330 here and 2,500 there, and BaO's 109 and 75.", "A doped cell is one arrangement, and not an average over them. So the arrangement, and the cell's shape, can decide the sign of a change, and of a trend with the share.", "The learned potential slightly favours polar forms. Of the first 135 cells that were searched again from another seed, two ended lower, by 1 and 4 meV per formula unit. "], "static_permittivity_normal_to_the_film": {"r²SCAN+rVV10": 10.7, "PBEsol": 11.5, "LDA": 10.8}, "static_permittivity_along_a_b_c": {"r²SCAN+rVV10": [9.26, 9.26, 10.7], "PBEsol": [9.91, 9.91, 11.5], "LDA": [9.59, 9.59, 10.8]}, "mean_static_permittivity": {"r²SCAN+rVV10": 9.73, "PBEsol": 10.4, "LDA": 10.0}, "principal_static_permittivities": {"r²SCAN+rVV10": [8.97, 9.45, 10.8], "PBEsol": [9.56, 10.1, 11.6], "LDA": [9.2, 9.78, 11.0]}, "optical_permittivity_along_a_b_c": {"PBEsol on the r²SCAN+rVV10 structure": [3.16, 3.16, 3.19], "PBEsol": [3.18, 3.18, 3.21], "LDA": [3.11, 3.11, 3.14]}, "normal to the film": {"static_permittivity's_numerical_range": {"r²SCAN+rVV10": [10.6, 10.8], "PBEsol": [11.4, 11.6], "LDA": [10.7, 10.9]}, "permittivity_between_fields_of_±1_MV_per_cm": {"r²SCAN+rVV10": 10.7, "PBEsol": 11.5, "LDA": 10.8}, "polarisation_gained_in_each_field_uC_per_cm2": {"r²SCAN+rVV10": [0.85, 0.86], "PBEsol": [0.93, 0.93], "LDA": [0.87, 0.87]}, "energy_stored_in_each_field_J_per_cm3": {"r²SCAN+rVV10": [0.43, 0.43], "PBEsol": [0.46, 0.47], "LDA": [0.43, 0.44]}}, "soft_mode_along_a_b_c_per_cm": {"r²SCAN+rVV10": [481, 481, 365], "PBEsol": [398, 398, 346], "LDA": [405, 405, 367]}, "its_share_of_the_ions'_permittivity": {"r²SCAN+rVV10": [0.15, 0.15, 0.25], "PBEsol": [0.1, 0.1, 0.25], "LDA": [0.15, 0.15, 0.35]}, "the_cell's_lowest_and_highest_optical_vibration_per_cm": {"PBEsol": [188, 680]}, "gap_eV": {"r²SCAN+rVV10": 5.73, "PBEsol": 4.65, "LDA": 5.07, "HSE06": 6.65, "dielectric-dependent hybrid": 8.08}, "dielectric-dependent_hybrid's_share_of_exact_exchange": 0.316, "space_group": {"r²SCAN+rVV10": "Cm, with a polar distortion", "PBEsol": "Cm, with a polar distortion", "LDA": "Cm, with a polar distortion"}, "a_b_c_A": {"r²SCAN+rVV10": [4.133, 4.133, 4.201], "PBEsol": [4.155, 4.155, 4.224], "LDA": [4.105, 4.105, 4.172]}, "angles_deg": {"r²SCAN+rVV10": [90.2, 89.8, 90.2], "PBEsol": [90.2, 89.8, 90.2], "LDA": [90.2, 89.8, 90.2]}, "volume_per_formula_unit_A3": {"r²SCAN+rVV10": 17.94, "PBEsol": 18.23, "LDA": 17.58}, "mean_polar_shift_of_Mg_along_a_b_c_A": {"r²SCAN+rVV10": [0.015, -0.015, 0.019], "PBEsol": [0.015, -0.015, 0.019], "LDA": [0.013, -0.013, 0.017]}, "polarisation_of_the_ions'_shifts_by_formal_charges_uC_per_cm2": {"r²SCAN+rVV10": 10.7, "PBEsol": 10.4, "LDA": 9.8}, "as_a_film": {"normal_along_a_b_c": [0.0, 0.0, 1.0], "mean_stress_in_the_plane_GPa": {"r²SCAN+rVV10": -3.4, "PBEsol": -3.1, "LDA": -3.5}, "energy_over_the_stress-free_cell_meV_per_formula_unit": {"r²SCAN+rVV10": 3.8, "PBEsol": 3.5, "LDA": 3.8}}, "what_explains_them_in_r²SCAN+rVV10": {"by_element": {"Mg": {"mean_bond_A": 2.077, "shortest_bond_A": 2.02, "coordination": 5.9, "largest_shift_A": 0.08, "mean_PBEsol_born_charge_along_a_b_c_e": [1.95, 1.95, 1.97]}, "Be": {"mean_bond_A": 1.681, "shortest_bond_A": 1.68, "coordination": 3.0, "largest_shift_A": 0.54, "mean_PBEsol_born_charge_along_a_b_c_e": [2.08, 2.08, 2.03]}, "O": {"largest_shift_A": 0.14, "mean_PBEsol_born_charge_along_a_b_c_e": [-1.96, -1.96, -1.97]}}, "framework's_bonds": {"ideal": 96, "lost": 3, "new": 0}, "valence_edge": {"over_the_mean_potential_at_the_oxygen_cores_eV": 121.44, "elements'_shares": {"O": 0.98}}, "conduction_edge": {"over_the_mean_potential_at_the_oxygen_cores_eV": 127.17, "elements'_shares": {"O": 0.5, "Mg": 0.43, "Be": 0.07}}}, "changes": {"from": "rock-salt MgO with 1 Be for Mg in 16 formula units, as a (001) film at 0% biaxial strain", "1000 over the static permittivity normal to the film": {"r²SCAN+rVV10": -8.4, "PBEsol": -8.3, "LDA": -8.1, "methods_agree_on_the_sign": "yes"}, "1000 over the mean static permittivity": {"r²SCAN+rVV10": 0.7, "PBEsol": 0.4, "LDA": -0.4, "methods_agree_on_the_sign": "too close to tell"}, "the permittivity between fields of ±1 MV/cm normal to the film": {"r²SCAN+rVV10": 0.9, "PBEsol": 1.0, "LDA": 0.85, "methods_agree_on_the_sign": "yes"}, "the gap, in eV": {"r²SCAN+rVV10": 0.14, "PBEsol": 0.12, "LDA": 0.14, "HSE06": 0.13, "dielectric-dependent hybrid": 0.15, "methods_agree_on_the_sign": "yes"}}, "r²SCAN+rVV10_structure": {"cell_A": [[4.132, 4.119, 4.201], [4.119, 4.132, -4.201], [-4.147, 4.147, -4.216]], "fractional_positions": {"Mg": "0.2503 0.9953 0.7476; 0.0056 0.2494 0.2459; 0.0054 0.9994 0.0069; 0.9991 0.7453 0.7564; 0.9957 0.5043 0.4938; 0.5047 0.2497 0.7476; 0.2506 0.4944 0.2459; 0.2499 0.7488 0.5015; 0.4951 0.0049 0.4910; 0.7451 0.0058 0.2517; 0.7512 0.2501 0.5015; 0.7547 0.5009 0.7564; 0.4942 0.7549 0.2517; 0.5006 0.4946 0.0069; 0.7498 0.7502 0.0009", "Be": "0.2530 0.2470 0.9317", "O": "0.0013 0.9973 0.5049; 0.0208 0.2495 0.7654; 0.9908 0.5092 0.0005; 0.4798 0.0202 0.9947; 0.2502 0.9943 0.2558; 0.5027 0.4987 0.5049; 0.9967 0.7520 0.2527; 0.2505 0.4792 0.7654; 0.2501 0.2499 0.5008; 0.5057 0.2498 0.2558; 0.7509 0.0024 0.7534; 0.4976 0.7491 0.7534; 0.2499 0.7498 0.0008; 0.7480 0.5033 0.2527; 0.7502 0.2501 0.0008; 0.7498 0.7502 0.5008"}}, "run_times": ["a search with the learned potential PET-MAD, 2 runs (32 atoms): 52 to 79 s each on 16 vCPUs (AMD EPYC, Intel Xeon).", "PBEsol relaxation in VASP, 4 runs (32 atoms): 73 to 218 s each on 32 vCPUs (AMD EPYC).", "PBEsol forces on displaced atoms in VASP, 11 runs (32 atoms): 311 to 5,036 s each on 32 vCPUs (AMD EPYC, Intel Xeon).", "r²SCAN+rVV10 relaxation in VASP, 2 runs (32 atoms): 354 to 704 s each on 32 vCPUs (AMD EPYC).", "PBEsol permittivity and Born charges by perturbation theory in VASP, 3 runs (32 atoms): 214 to 313 s each on 32 vCPUs (AMD EPYC, Intel Xeon).", "r²SCAN+rVV10 forces on displaced atoms in VASP, 12 runs (32 atoms): 168 to 506 s each on 32 vCPUs (AMD EPYC, Intel Xeon).", "r²SCAN+rVV10 relaxation under constant forces in VASP, 2 runs (32 atoms): 556 to 778 s each on 32 vCPUs (AMD EPYC).", "r²SCAN+rVV10 levels on a fine mesh in VASP (32 atoms): 116 s on 32 vCPUs (AMD EPYC).", "PBEsol relaxation under constant forces in VASP, 2 runs (32 atoms): 79 s each on 32 vCPUs (Intel Xeon).", "PBEsol levels on a fine mesh in VASP, 3 runs (32 atoms): 98 to 110 s each on 32 vCPUs (AMD EPYC).", "LDA relaxation in VASP, 2 runs (32 atoms): 61 to 99 s each on 32 vCPUs (Intel Xeon).", "LDA forces on displaced atoms in VASP, 6 runs (32 atoms): 49 to 215 s each on 32 vCPUs (AMD EPYC, Intel Xeon).", "LDA permittivity and Born charges by perturbation theory in VASP (32 atoms): 372 s on 32 vCPUs (AMD EPYC).", "LDA relaxation under constant forces in VASP, 2 runs (32 atoms): 99 to 110 s each on 32 vCPUs (AMD EPYC).", "LDA levels on a fine mesh in VASP (32 atoms): 70 s on 32 vCPUs (AMD EPYC).", "HSE06 single point in VASP, 2 runs (32 atoms): 388 to 1,023 s each on 32 vCPUs (AMD EPYC).", "dielectric-dependent hybrid single point in VASP (32 atoms): 426 s on 32 vCPUs (AMD EPYC)."]}